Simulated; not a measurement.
{"formula": "Fr2PdC2", "space_group": "P-3m1", "property": "spin–orbit splittings at the band edges", "method": {"name": "r²SCAN with spin–orbit coupling", "program": "dft", "known_error": "In our tests on 11 semiconductors with no atom heavier than tellurium, r²SCAN's split-off energies were typically 5% under the measured ones (in Carrier and Wei, arXiv:cond-mat/0403409), while its gaps are usually too narrow, and its spin splittings have had only one test against measurement (Sakano et al., arXiv:1205.3005)."}, "notes": ["The bands, and so the gap, were made self-consistent with spin–orbit coupling, with no atom moved.", "The crystal has an inversion, which with time reversal keeps every level twofold, so no band's spins are split.", "The remaining notes are on the crystal's structure and ground state.", "Nearly all the compounds of Fr from which the hull is built are copies of like elements' compounds, so a missing competing phase is likelier than usual.", "In an intermetallic compound, boride, carbide or silicide of a transition metal, the gap in r²SCAN can be too wide as well as too narrow."], "structure": {"cell": {"a": 5.806, "c": 5.283}, "sites": [["Fr", "2d", "1/3", "2/3", 0.2685], ["Pd", "1a", 0, 0, 0], ["C", "2c", 0, 0, 0.3805]], "relaxed_in": "r²SCAN", "starting_structure": "a guess, made by putting other elements into another crystal's structure, with its cell estimated from like compounds, by learned potentials and a fit to DFT's volumes"}, "values": {"r²SCAN_gap_without_the_coupling_eV": 1.87, "r²SCAN_gap_with_the_coupling_eV": 1.79, "valence_top_at": "L", "conduction_bottom_at": "A", "valence_spin_splitting_meV": 0, "valence_spin_splitting_coefficient_α_eV_Å": 0, "conduction_spin_splitting_meV": 0, "conduction_spin_splitting_coefficient_α_eV_Å": 0}, "ground_state": {"method": "r²SCAN", "program": "dft", "energy_above_hull_meV_per_atom": 45, "magnetic_order": "none"}, "notes_on_the_results": {"notes": ["Without the coupling, neither edge is a threefold level that lies clear of the other bands, so no split-off energy is given."]}, "run_times": {"this_property": ["r²SCAN+SOC single point with band energies (5 atoms, 80 k-points, with a search for the band edges over many further k-points): 51 s on 16 vCPUs (Intel Xeon)."]}}